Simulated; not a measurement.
{"formula": "Na3Sn2ClF6", "space_group": "R-3c", "property": "point defect", "of": {"defect": "O on Cl's site"}, "method": {"name": "r²SCAN supercell at one k-point, searched from several starting structures in PBEsol, corrected for its size, and set against HSE06's band edges", "program": "VASP 6.6.1, with our DFT code for the band edges and the permittivity, and pydefect 0.10.1 for the correction", "known_error": "Twenty-four acceptors' levels were 0.26 eV from measured ones on average, and mostly too deep; formation energies were 0.5 eV off for Schottky and Frenkel pairs, nearly all in halides, and a like calculation of neutral oxygen vacancies was 0.8 eV off."}, "notes": ["Charges from +3 to −1 were calculated, in a supercell of 72 atoms whose images lie 9.9 Å apart. There, at one mean-value k-point, away from Γ, VASP relaxed 14 defect structures with PBEsol, and then, with r²SCAN, the best at each charge that the defect held. A relaxation stops, often at its first step in the second functional, once it is predicted to gain under 4 meV more in the first or 8 meV in the second, and that gain is counted. One that runs out of steps may have up to 50 meV left. The size correction (after Kumagai and Oba) uses a static permittivity of 6.1 to 13.3 by axis.", "The band edges are HSE06's, by our DFT code, 4.2 eV apart. Aligned by the mean electrostatic potential, HSE06's valence-band top lies 0.42 eV below r²SCAN's, and its conduction-band bottom 0.16 eV above r²SCAN's, whose gap is 3.65 eV with the supercell's settings. These values leave out spin–orbit coupling, which narrows the ground state's gap by 0.02 eV. Unless it is said below, a deep level stays put while those edges move, so its depth changes by that edge's shift.", "Only the nearest neighbours are listed, so longer bonds may be left out.", "The remaining notes are on the crystal's structure and ground state.", "The gap of a halide in r²SCAN is typically 25 to 35% too narrow, by our tests."], "caution": "Some of these results are doubtful; see the notes after them.", "structure": {"cell": {"a": 5.722, "c": 42.993}, "sites": [["Na", "6b", 0, 0, 0], ["Na", "12c", 0, 0, 0.1844], ["Sn", "12c", 0, 0, 0.1081], ["Cl", "6a", 0, 0, 0.25], ["F", "36f", 0.0434, 0.418, 0.3069]], "relaxed_in": "r²SCAN", "starting_structure": "a calculated one from the Materials Cloud three-dimensional crystals database, as copied in the data set Massive Atomic Diversity"}, "values": {"stable_charges": null, "transition_levels": null, "formation_energy_with_fermi_level_at_valence_band_top_eV": null, "formation_energy_with_fermi_level_in_mid_gap_eV": null}, "ground_state": {"method": "r²SCAN", "program": "our DFT code", "energy_above_hull_meV_per_atom": 0, "magnetic_order": "none"}, "notes_on_the_results": {"notes": ["The defect's levels aren't settled, since at a charge of +3 the whole cell rearranged. Started from the same rearrangement, the perfect supercell gains nothing that matters in PBEsol, so the rearrangement is the defect's own, and reaches too far for this cell.", "The study goes on without counting those runs of the defect, so none of the numbers below is settled. That leaves no calculated state at a charge of +3, though one there may be stable. It may lie far lower, so any formation energy below may be far too high, and any charge beyond those that were calculated is a guess. As the Fermi level rises through the gap, the defect's charge goes from +2 to +1, then −1. (+2/+1) lies 0.90 eV above the valence-band top and 3.33 eV below the conduction-band bottom. (+1/−1) lies 2.16 eV above the valence-band top and 2.07 eV below the conduction-band bottom. It takes more than one electron at once (negative U), and there the charge 0 lies 0.24 eV higher. A missing state could only deepen the acceptor level.", "At a charge of −1, it has 2 Sn at 2.13 Å, 2 Na at 2.52 to 2.54 Å and 4 F at 2.89 to 3.31 Å, where Cl had 2 Na at 2.82 Å and 6 F at 3.34 Å (of which 2 F are now 4.10 to 4.16 Å away), and lies 1.5 Å off the site. At a charge of +1, it has 2 Sn at 1.94 to 2.16 Å and 3 F at 2.93 to 3.15 Å, where Cl had 2 Na at 2.82 Å and 6 F at 3.34 Å (of which 2 Na are now 3.31 to 3.60 Å away and 3 F are now 3.64 to 4.69 Å away), and lies 1.9 Å off the site, and one Cl atom has moved 1.3 Å towards the defect's site. At a charge of +2, with one unpaired electron and 71% of the atoms' spin on one Sn and one O, it has 2 Sn at 1.99 to 2.03 Å and 4 F at 2.87 to 3.52 Å, where Cl had 2 Na at 2.82 Å and 6 F at 3.34 Å (of which 2 Na are now 3.45 to 3.57 Å away and 2 F are now 4.60 to 4.68 Å away), and lies 1.9 Å off the site, and one Cl atom has moved 1.5 Å towards the defect's site.", "Formation energy, not settled: 1.87 eV with the Fermi level in mid-gap (−1.15 eV at the valence-band top and −0.16 eV at the conduction-band bottom), under the conditions of growth that favour the defect most, with chemical potentials, counted from the elements at 0 K, of −2.70 eV for O and −1.91 eV for Cl, in equilibrium with solid Na₄Sn₃F₁₀ from the Materials Project, solid NaF from the Materials Project and solid SnO₂ from the Materials Project. Where the energy is below zero, the defect would form until it had moved the Fermi level.", "At a charge of 0 the defect can capture an electron from the conduction-band bottom, which frees 2.31 eV. Its luminescence isn't settled, since its levels aren't, so these numbers are only for information. The atoms then move, by 8.2 amu^½ Å in mass-weighted distance, and give 1.41 eV to phonons, so the emission peaks at 0.90 eV. Of that relaxation, 0.47 eV is the correction for the cell's size, mostly for the ions' polarisation beyond it. The motion and its forces are only those within the cell. By the forces that set off that motion, the phonons' mean energy is 44 meV, and so the Huang–Rhys factor is 32. That makes the band 0.59 eV wide at half its height in the cold, and 0.71 eV at 300 K. The two states' parabolas cross 0.14 eV up, which is the classical barrier to capture without light. Any error in HSE06's gap passes into these energies. This capture is at the level (0/−1), 1.92 eV above the valence-band top and 2.31 eV below the conduction-band bottom. That isn't among the levels above, since the state at a charge of 0 misses being stable by 0.24 eV where it comes nearest. In that state, with one unpaired electron and 66% of the atoms' spin on one Sn and one O, it has 2 Sn at 2.00 to 2.12 Å and 4 F at 2.91 to 3.40 Å, where Cl had 2 Na at 2.82 Å and 6 F at 3.34 Å (of which 2 Na are now 3.26 to 3.30 Å away and 2 F are now 4.48 to 4.56 Å away), and lies 1.8 Å off the site.", "At a charge of +3 at least one starting structure didn't settle, or rearranged the whole cell, and is left out.", "These further numbers aren't settled. A state at a charge of +3 isn't counted, since the whole cell rearranged. If it is counted, then by r²SCAN's own states, at +3, +2, +1, 0 and −1, (+3/+1) lies 1.59 eV above the valence-band top."]}, "run_times": {"this_property": ["Our DFT code, r²SCAN single point (24 atoms, 32 k-points): 11 s on 4 vCPUs (AMD EPYC).", "Our DFT code, HSE06 single point with band energies (24 atoms, 16 k-points, bands at 2 k-points): 75 s on 16 vCPUs (AMD EPYC).", "Our DFT code, r²SCAN single point with band energies (24 atoms, 50 k-points, bands at 4 k-points): 13 s on 4 vCPUs (AMD EPYC).", "Our DFT code, r²SCAN DFPT Γ-point phonons, permittivity and Born charges with their ground state (24 atoms, 32 k-points, further k-points of its own for the field's response): 70 s on 16 vCPUs (AMD EPYC).", "pydefect, finite-size charge corrections, 19 runs: 2 to 5 s each on 4 vCPUs (Intel Xeon), summing to 48 s.", "Its runs, timed or not, include those on the perfect crystal, and any on an element, but not those behind its hull of competing phases."]}}